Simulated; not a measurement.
{"formula": "Sb2Se3", "space_group": "Pnma", "property": "point defect", "of": {"defect": "interstitial Se"}, "method": {"name": "HSE06 supercell at one k-point, with the atoms held where r²SCAN+rVV10 left them after a search in PBEsol, and corrected for its size", "program": "VASP 6.6.1, with our DFT code for the band gap and the permittivities, and pydefect 0.10.1 for the correction", "known_error": "This sort of defect wasn't checked systematically, but donors' levels deeper than 0.1 eV were 0.3 eV from measured ones on average, and anion vacancies' 0.5 eV."}, "notes": ["Charges from +4 to −2 were calculated, in a supercell of 60 atoms whose images lie 11.6 Å apart. There, at one mean-value k-point, away from Γ, VASP relaxed 28 defect structures with PBEsol, and then, with r²SCAN+rVV10, the best at each charge that the defect held. A relaxation stops, often at its first step in the second functional, once it is predicted to gain under 4 meV more in the first or 8 meV in the second, and that gain is counted. One that runs out of steps may have up to 50 meV left. The size correction (after Kumagai and Oba) uses a static permittivity of 13 to 111 by axis.", "Each charge's spin was chosen in PBEsol, at a k-point that splits degenerate levels, so a higher one may be the true one. Only its likeliest places were calculated, so a lower one may have been missed. Only the nearest neighbours are listed, so longer bonds may be left out.", "The remaining notes are on the crystal's structure and ground state.", "Without spin–orbit coupling, a narrow gap in r²SCAN+rVV10 of a compound of Sb, Te, Hg or Tl can be too wide as well as too narrow."], "caution": "Some of these results are doubtful; see the notes after them.", "structure": {"cell": {"a": 12.011, "b": 3.989, "c": 11.603}, "sites": [["Sb", "4c", 0.0302, 0.25, 0.1709], ["Sb", "4c", 0.3552, 0.25, 0.9615], ["Se", "4c", 0.0531, 0.25, 0.6287], ["Se", "4c", 0.2104, 0.25, 0.306], ["Se", "4c", 0.3721, 0.25, 0.5542]], "relaxed_in": "r²SCAN+rVV10", "starting_structure": "a measured one from the Crystallography Open Database"}, "values": {"host_band_gap_eV": 1.41, "stable_charges": [4, 3, 2, 0, -2], "transition_levels": [{"charges": "+4/+3", "above_valence_band_eV": 0.07, "below_conduction_band_eV": 1.33}, {"charges": "+3/+2", "above_valence_band_eV": 0.38, "below_conduction_band_eV": 1.02}, {"charges": "+2/0", "above_valence_band_eV": 0.65, "below_conduction_band_eV": 0.76}, {"charges": "0/-2", "above_valence_band_eV": 0.95, "below_conduction_band_eV": 0.45}]}, "ground_state": {"method": "r²SCAN+rVV10", "program": "our DFT code", "energy_above_hull_meV_per_atom": 0, "magnetic_order": "none"}, "notes_on_the_results": {"notes": ["VASP then ran HSE06 on seven of the defect's structures and on the perfect cell, with the atoms held. Those are the states that were stable in r²SCAN or might become so, and the hybrid hasn't tested any other charge. The valence-band top is the perfect cell's highest level, moved by r²SCAN's step from its k-point to the true top, and the gap of 1.4 eV is HSE06's by our DFT code. These values leave out spin–orbit coupling, which narrows the ground state's gap by 0.08 eV.", "As the Fermi level rises through the gap, the defect's charge goes from +4 to +3, then +2, then 0, then −2. (+4/+3) lies 0.07 eV above the valence-band top and 1.33 eV below the conduction-band bottom. (+3/+2) lies 0.38 eV above the valence-band top and 1.02 eV below the conduction-band bottom. (+2/0) lies 0.65 eV above the valence-band top and 0.76 eV below the conduction-band bottom. It takes more than one electron at once (negative U), and there the charge +1 lies 0.43 eV higher. (0/−2) lies 0.95 eV above the valence-band top and 0.45 eV below the conduction-band bottom. It takes more than one electron at once (negative U), and there the charge −1 lies 0.30 eV higher.", "Counting from the valence-band top, the study from r²SCAN+rVV10's energies, in the same gap, has (+4/+3) at 0.03 eV; (+3/+2) at 0.37 eV; (+2/0) at 0.52 eV; (0/−2) at 0.89 eV.", "At a charge of −2, it has 3 Sb at 2.69 to 2.91 Å and 3 Se at 2.97 to 3.03 Å. At a charge of 0, it has 1 Se at 2.33 Å and 1 Sb at 2.80 Å, and one Se atom has moved 0.8 Å away from it. At a charge of +2, it has 2 Se at 2.40 to 2.44 Å and 1 Sb at 2.87 Å. At a charge of +3, with one unpaired electron and 62% of the atoms' spin on five Se and one Sb, it has 2 Se at 2.35 to 2.39 Å and 1 Sb at 2.81 Å. At a charge of +4, it has 3 Se at 2.35 to 2.46 Å, and one Sb atom has moved 1.9 Å away from it.", "That near the valence-band top, and at so high a charge, (+4/+3) may not lie in the gap at all, given the error of the correction for the cell's size. Not every starting structure settled in the search for a distortion that traps a hole at a charge of −2, so a lower state at a charge of −1 may have been missed."]}, "run_times": {"this_property": ["Our DFT code, r²SCAN single point (20 atoms, 20 k-points): 16 s on 4 vCPUs (AMD EPYC).", "Our DFT code, r²SCAN single point (20 atoms, 84 k-points): 13 s on 16 vCPUs (AMD EPYC).", "Our DFT code, r²SCAN single point with band energies, 3 runs (20 atoms, 20 k-points): from 10 s (bands at 41 k-points) to 18 s (bands at 59 k-points) on 16 vCPUs (AMD EPYC), summing to 44 s.", "Our DFT code, r²SCAN single point with band energies (20 atoms, 32 k-points, bands at 4 k-points): 24 s on 4 vCPUs (AMD EPYC).", "Our DFT code, HSE06 single point with band energies (20 atoms, 32 k-points, bands at 4 k-points): 4.3 min on 32 vCPUs (AMD EPYC).", "Our DFT code, r²SCAN DFPT Γ-point phonons, permittivity and Born charges with their ground state (20 atoms, 40 k-points, 240-point k-mesh for the density and further k-points of its own for the field's response): 8.1 min on 16 vCPUs (AMD EPYC).", "Our DFT code, r²SCAN DFPT Γ-point phonons with their ground state (20 atoms, 162 k-points): 3.9 min on 16 vCPUs (AMD EPYC).", "pydefect, finite-size charge corrections, 35 runs: 2 to 4 s each on 4 vCPUs (AMD EPYC), summing to 95 s.", "Its runs, timed or not, include those on the perfect crystal, and the semilocal search for the defect's structures."]}}